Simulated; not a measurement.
{"property": "capture of carriers at a defect's level", "host": "α-quartz SiO₂", "formula": "SiO2", "space_group": "P3_221", "defect": "Mg on a site of Si next to an interstitial Na", "symbol": "Mg_Si–Na_i", "level": "(0/-1)", "series": ["Capture at the levels of Mg_Si–Na_i in α-quartz SiO₂", "Capture at the (0/-1) level of Mg_Si in α-quartz SiO₂, alone and with a neighbouring defect", "Capture at the (0/-1) level of Na_i in α-quartz SiO₂, alone and with a neighbouring defect"], "method": "Every value is calculated by DFT, and not measured, in our plane-wave PAW DFT code. Each is under its method's name: the screened hybrid HSE06; DD-r²SCAN, which is r²SCAN with a share of 1/ε∞ = 0.417 of unscreened exact exchange; the middle-range hybrid HISS; or plain r²SCAN, whose gap is too narrow. The cell has 144 sites, on r²SCAN's lattice, with one mean-value k-point and smooth cutoffs centred on 510 eV (HSE06 and HISS) and 540 eV (DD-r²SCAN and r²SCAN). Each charge's start came from a search of many sites, shapes and spins in r²SCAN and HSE06, on an earlier build. HSE06 relaxed those starts. To find two states that a downhill path joins, one charge's structure is then given the other charge and relaxed. Each method relaxed both states at those spins, and followed each along the line through the minima, with closed shells kept unpolarised. Lower electronic states were searched for at both minima's structures, and not at the other points. The points take a looser SCF tolerance than the default, which moved a test's energy by under 0.2 meV. Where the carrier leaves its orbital on the defect, the difference of the two curves is extended as a straight line. Levels have Kumagai and Oba's correction (Phys. Rev. B 89, 195205), and count from that method's own band edges. The ions beyond the cell are added, as a second vibration that a point charge displaces, to the relaxation energies, Huang–Rhys factors, light, barriers and cross-sections. Cross-sections follow Alkauskas, Yan and Van de Walle (Phys. Rev. B 90, 075202), on each method's anharmonic curves. All take HSE06's electron–phonon coupling with the bands within 26 meV of the edge, uncorrected for the cell's charge, and a point charge's Sommerfeld factor at HSE06's harmonic mean mass. That analysis is by our own code. There is no spin–orbit coupling, dispersion term, vibrational entropy or narrowing of the gap by vibrations.", "lab_check": {"result": "This kind missed most of the marks that were set before it was compared with measurements. Only its levels passed. The figures are HSE06's, mostly for Si, Ge and GaN, and no gate oxide or silicon nitride was checked.", "levels": "Passed in HSE06 and DD-r²SCAN, and missed in the other two. 55 of 57 were found, and missed by 0.13 eV on average (10% of the gap), and by up to 0.67. DD-r²SCAN's missed by 0.13, HISS's by 0.18 and r²SCAN's by 0.28. Differences within a host missed by 0.14 eV, which is 90% of their mean size, though those over 0.2 eV had the right sign in 93% of pairs. The only three in oxides (Ga₂O₃ and ZnO) were all about 0.4 eV too shallow (34 to 71% of their depth). HSE06's gaps of GaN and AlN are 8% too narrow, and the other hybrids' 5 to 16% too wide. Oxides' gaps may be further off.", "relaxation_energies": "Missed. 20 were too large by 0.17 eV on average (53% of the measured mean), as an offset and not a factor, and the other hybrids' were larger still. In GaN about 0.07 eV of that comes from how the measured ones are defined. Changes within a host were good to 28%, and those over 0.1 eV had the right sign in 96% of pairs. Ten phonon energies were 37% too low, largely as they leave out the ions beyond the cell.", "light": "Missed. All 16 energies were too low, by 0.45 eV on average (17%; DD-r²SCAN's missed by 12% and HISS's by 11%) and by up to 1.3 in ZnO, though changes over 0.2 eV within a host all had the right sign. Ten widths in GaN were within 11% on average, but their order was unreliable.", "cross_sections": "Missed badly. 30 of 44 got a value. The 16 that release under three times their relaxation energy were off by a median factor of 10, and by up to 10⁵. The other 14 were off by a median factor of about 6,000, and by up to 10¹⁰ or more, nearly all too low, as were all 7 at attractive centres.", "barriers": "Missed. The cross-sections' own had a value for only 11, which missed by 0.02 eV on average, or as much as their size. Of the 16 classical barriers on the curves, 8 were under 0.1 eV, and the rest were 0.12 to 2.3 eV. So a high barrier or a small cross-section here doesn't show that the real capture is slow."}, "known_error": "A random sample, of 69 levels of 25 defects, was repeated in HSE06 in a cell about twice as large, at one k-point. In gaps over 2 eV the levels moved by 0.3% of the gap on average, the relaxation energies by 1.5% of their mean and the barriers by 5% of theirs. In narrower gaps those were 1.3%, 7% and 27%, the last mostly in a few cases. Cross-sections typically moved under twofold, but at worst by over 10⁵ (in Ge). By the later, fuller set of those repeats, about one in nine distances between the minima, and one in seven Huang–Rhys factors, moved by 10% or more. Searching 26 crossings in all coordinates changed their barriers by about 20% of their mean, and lowered 5 by over 0.1 eV. In a small cell, VASP's HSE06 repeated 172 sums of the two relaxation energies to 0.3% of their mean in the wider gaps, and to 0.5% in the narrower. In one more it ended in another electronic state, and was 55% higher. A barrier that rests on an extended curve is rough. Searching 61 defects again, with three times the random moves, found a lower state at 7 of their 183 stable charges (4%).", "definitions": "Q is the mass-weighted distance along the straight line from the higher charge's minimum (x = 0) to the lower's (x = 1). A charge's relaxation energy is its energy at the other's structure above its own minimum. Its phonon energy is from the cell's curvature along Q about that minimum, and its Huang–Rhys factor counts the phonons in its relaxation. A barrier on the curves is the least classical energy at which the two states meet, with the carrier at its band's edge. Tunnelling or a crossing off the line can make a real activation energy far lower, and a repulsive centre's field adds to it. Marcus's is (released − λ)²/4λ, for the mean relaxation energy λ, where the two are within twofold. A capture is inverted if it releases more than the final charge's relaxation energy. Light's energies are vertical ones, between the level and that band's edge. They're given where they lie in the gap and both charges keep the carrier on the defect, and don't show that it glows. A width is at half height, for a Gaussian. It takes one vibration along the line for all those in the cell, and so is narrower than they would give wherever soft and stiff ones both take part. A cross-section is for direct capture by many phonons alone, into one final structure, and is the coefficient over √(3kT/m), with the density-of-states mass. It leaves out capture through excited or hydrogen-like states, other vibrations, Auger capture and light, so a real one can be far larger. The carrier is taken to be in its band, though many oxides trap holes by themselves. A host's atom between the sites, with an empty site beside it, has sometimes just swung aside by about 1 Å, with its bonds whole. A small v is a vacancy.", "notes_with_values_in_HSE06_unless_they_name_another_method": ["Some of these results are doubtful; see the notes after them."], "band_gap_eV": {"HSE06": 7.82, "DD-r²SCAN": 10.58, "HISS": 8.97, "r²SCAN": 6.61}, "level_above_valence_band_eV": {"HSE06": 2.25, "DD-r²SCAN": 3.95, "HISS": 2.8, "r²SCAN": 1.54}, "distance_between_the_minima_u½Å": {"HSE06": 4.17, "DD-r²SCAN": 4.95, "HISS": 4.53, "r²SCAN": 3.62}, "longest_move_of_an_atom_Å": {"HSE06": 0.36, "DD-r²SCAN": 0.66, "HISS": 0.55, "r²SCAN": 0.31}, "part_of_each_relaxation_energy_from_ions_beyond_the_cell_eV": 0.33, "states": [{"charge": 0, "net_spin_μB": 1, "structure_in_HSE06": "One Na lies between the sites, with 6 O at 2.19 to 2.47 Å, 1 Mg at 2.74 Å and 1 Si at 2.82 Å. One Mg lies 0.46 Å from a 4-fold site of Si, with 4 O at 1.82 to 1.97 Å. Those two atoms are 2.74 Å apart.", "relaxation_energy_eV": {"HSE06": 1.11, "DD-r²SCAN": 1.62, "HISS": 1.46, "r²SCAN": 0.77}, "phonon_energy_meV": {"HSE06": 23, "DD-r²SCAN": 21, "HISS": 22, "r²SCAN": 20}, "Huang_Rhys_factor": {"HSE06": 37.0, "DD-r²SCAN": 64.0, "HISS": 53.0, "r²SCAN": 24.0}}, {"charge": -1, "net_spin_μB": 0, "structure_in_HSE06": "One Na lies between the sites, with 6 O at 2.20 to 2.43 Å, 1 Mg at 2.53 Å and 2 Si at 2.79 to 2.81 Å. One Mg lies on a 4-fold site of Si, with 4 O at 1.84 to 1.93 Å and 1 Na at 2.53 Å. Those two atoms are 2.53 Å apart.", "relaxation_energy_eV": {"HSE06": 1.64, "DD-r²SCAN": 1.87, "HISS": 1.83, "r²SCAN": 1.36}, "phonon_energy_meV": {"HSE06": 25, "DD-r²SCAN": 26, "HISS": 27, "r²SCAN": 25}, "Huang_Rhys_factor": {"HSE06": 56.0, "DD-r²SCAN": 62.0, "HISS": 58.0, "r²SCAN": 43.0}}], "electron_capture": {"reaction": "Mg_Si–Na_i(0) + e⁻ → Mg_Si–Na_i(-1)", "centre": "neutral", "energy_released_eV": {"HSE06": 5.58, "DD-r²SCAN": 6.63, "HISS": 6.17, "r²SCAN": 5.07}, "barrier_on_the_curves_eV": {"HSE06": 1.64, "DD-r²SCAN": "over 2.5", "HISS": "over 2.5", "r²SCAN": 1.65}, "Marcus's_barrier_eV": {"HSE06": "over 2.5", "DD-r²SCAN": "over 2.5", "HISS": "over 2.5", "r²SCAN": "over 2.5"}, "emitted_light_eV": {"HSE06": 3.93, "DD-r²SCAN": 4.75, "HISS": 4.34, "r²SCAN": 3.71}, "its_width_at_0_K_eV": {"HSE06": 0.67, "DD-r²SCAN": 0.64, "HISS": 0.65, "r²SCAN": 0.65}, "absorbed_light_that_frees_the_carrier_eV": {"HSE06": 6.69, "DD-r²SCAN": 8.25, "HISS": 7.63, "r²SCAN": 5.84}, "doubts_on_the_cross_section": "In HSE06 the capture releases over three times its relaxation energy, where one vibration gives far too little, and other routes usually take over.", "direct_multiphonon_cross_section_at_300_K_cm²": {"HSE06": "under 1e-24", "r²SCAN": "under 1e-24"}, "in_HSE06": {"coupling_eV_per_u½Å": 0.0018, "coupling_taken_at": "Mg_Si–Na_i(-1)", "Sommerfeld_factor_at_300_K": 1.0}}, "hole_capture": {"reaction": "Mg_Si–Na_i(-1) + h⁺ → Mg_Si–Na_i(0)", "centre": "attractive", "energy_released_eV": {"HSE06": 2.25, "DD-r²SCAN": 3.95, "HISS": 2.8, "r²SCAN": 1.54}, "barrier_rests_on_an_extended_curve_in": "DD-r²SCAN and HISS", "barrier_on_the_curves_eV": {"HSE06": "not found, as the level stops moving", "DD-r²SCAN": 1.51, "HISS": "0.4 to 0.6, by where the extension begins", "r²SCAN": 0.32}, "Marcus's_barrier_eV": {"HSE06": 0.14, "DD-r²SCAN": 0.7, "HISS": 0.21, "r²SCAN": 0.05}, "emitted_light_eV": {"HSE06": 1.13, "DD-r²SCAN": 2.33, "HISS": 1.35, "r²SCAN": 0.76}, "its_width_at_0_K_eV": {"HSE06": 0.51, "DD-r²SCAN": 0.57, "HISS": 0.54, "r²SCAN": 0.5}, "absorbed_light_that_frees_the_carrier_eV": {"HSE06": 3.89, "DD-r²SCAN": 5.83, "HISS": 4.63, "r²SCAN": 2.9}, "doubts_on_the_cross_section": "An attractive centre often captures much faster through its hydrogen-like states.", "direct_multiphonon_cross_section_at_300_K_cm²": {"r²SCAN": 8.8e-15}, "in_HSE06": {"coupling_eV_per_u½Å": 0.012, "coupling_taken_at": "Mg_Si–Na_i(0)", "Sommerfeld_factor_at_300_K": 63.0}}, "agreement_between_methods": {"the_level_lies": {"in the gap's lower half": "HSE06, DD-r²SCAN, HISS and r²SCAN"}, "the_lower_barrier_on_the_curves_is": {"the hole's": "DD-r²SCAN and r²SCAN"}, "the_electron's_capture_is": {"inverted": "HSE06, DD-r²SCAN, HISS and r²SCAN"}, "the_hole's_capture_is": {"inverted": "HSE06, DD-r²SCAN, HISS and r²SCAN"}, "range_of_λ_among_the_hybrids_as_percent_of_its_mean": 23}, "atoms_in_HSE06": {"orbital_that_takes_the_carrier": "By Löwdin's projections at x = 0.5 and one k-point, which can make like atoms differ, it has 46% on O4 (mostly p) and 38% on O3 (mostly p), and 1% on the half of the atoms that is furthest from the defect.", "bonds_and_near_distances_that_change_most_Å_from_0_to_-1": ["O3–O4 2.34 → 2.83", "Na1–Mg1 2.742 → 2.532", "O4–Na1 2.466 → 2.327", "Si1–O4 1.637 → 1.561", "O2–Mg1 1.864 → 1.927", "Si2–O3 1.611 → 1.556", "O4–Mg1 1.971 → 1.929"], "columns": "atom | place at x = 0, in Å from the defect's middle | move to x = 1, in Å | moments at x = 0 and 1, in μB | Bader charges likewise", "nearest_atoms": ["Mg1 | -0.66 0.73 -0.95 | 0.19 0.12 0.05 | 0.00 0.00 | 1.75 1.75", "Na1 | 0.66 -0.73 0.95 | 0.05 0.07 -0.19 | 0.00 0.00 | 0.88 0.88", "O1 | -1.47 1.58 -2.35 | 0.06 0.04 0.07 | 0.00 0.00 | -1.66 -1.66", "O2 | -1.29 -0.77 -0.04 | 0.01 0.02 -0.14 | 0.00 0.00 | -1.66 -1.66", "O3 | 0.20 1.62 0.52 | -0.26 0.03 0.24 | 0.40 0.00 | -1.32 -1.66", "O4 | 1.27 0.38 -1.16 | 0.06 -0.11 -0.12 | 0.49 0.00 | -1.24 -1.66", "Si1 | 2.18 1.01 -2.37 | 0.01 -0.07 -0.04 | 0.02 0.00 | 3.33 3.33", "Si2 | 0.87 2.95 1.13 | -0.15 -0.02 0.06 | 0.02 0.00 | 3.34 3.33", "O5 | 2.20 -0.10 -3.54 | 0.12 0.11 -0.20 | 0.03 0.00 | -1.66 -1.68"]}, "curves_in_HSE06": {"columns": "x | Q in u½Å | the cell's energy in eV above its own minimum, of Mg_Si–Na_i(0) | of Mg_Si–Na_i(-1). Brackets mark a point that the curve leaves out, as one charge's electrons are changing their state there or before it, and a dash one that wasn't obtained.", "points": ["-1.31 | -5.46 | 2.650 | 8.592", "-1.01 | -4.23 | 1.440 | 6.169", "-0.70 | -2.93 | 0.632 | 4.171", "-0.37 | -1.56 | 0.165 | 2.586", "0.00 | 0.00 | 0.000 | 1.312", "0.25 | 1.04 | 0.064 | 0.723", "0.50 | 2.08 | 0.243 | 0.317", "0.75 | 3.13 | 0.499 | 0.078", "1.00 | 4.17 | 0.781 | 0.000", "1.33 | 5.56 | 1.200 | 0.139", "1.69 | 7.05 | (1.796) | 0.603", "2.05 | 8.54 | – | 1.405", "2.42 | 10.09 | – | 2.604"]}, "repeats": {"HSE06_in_72_sites_at_one_k_point": {"note": "An atom ended 1.0 Å from its start.", "level_above_valence_band_eV": 2.08, "distance_u½Å": 11.2, "relaxation_energies_eV": [0.95, 1.57], "barriers_eV": {"electron": "over 2.5", "hole": "not found, as the level stops moving"}, "sum_of_that_cell's_own_two_relaxation_energies_at_those_structures_eV": {"HSE06 in our DFT code": 1.68, "HSE06 in VASP 6.6.1, at 600 eV": 1.67, "the RPA on HSE06's orbitals, in our DFT code, for which one k-point is rough, above all in a narrow gap": 1.531}}, "HSE06_in_288_sites_at_one_k_point": {"note": "An atom ended 0.8 Å from its start.", "level_above_valence_band_eV": 2.17, "distance_u½Å": 6.36, "relaxation_energies_eV": [1.06, 1.53], "barriers_eV": {"electron": "over 2.5", "hole": 0.9}, "cross_sections_at_300_K_cm²": {"electron": "under 1e-24", "hole": 1.3e-17}}}, "host_crystal": {"primitive_cell_Å": ["4.9192 0.0000 0.0000", "-2.4596 4.2602 0.0000", "0.0000 0.0000 5.4160"], "supercell_matrix": [[-2, 1, 0], [-2, -3, 0], [2, 1, 2]], "nearest_image_Å": 13, "means_over_directions_in_r²SCAN": {"optical_permittivity": 2.4, "static_permittivity": 4.5, "mean_longitudinal_optical_phonon_meV": 124}, "masses_of_one_band_and_valley_in_HSE06": {"electron": {"density_of_states": 0.49, "harmonic_mean": 0.49}, "hole": {"density_of_states": 4.2, "harmonic_mean": 3.0}}}, "notes_on_the_results": {"notes_with_values_in_HSE06_unless_they_name_another_method": ["This Mg_Si–Na_i(-1) lies 0.04 eV above the lowest that was found at that charge. The level between the two charges' lowest states is at 2.20 eV from the valence band's edge.", "In HSE06 the level stops moving along the line before it reaches the valence band. An excited state, which an extended curve may follow, or other motions could still take it there, so this doesn't show that holes are captured slowly.", "In HSE06 the carrier moves to other atoms on the way to the valence band, and the curves follow it. Its first orbital might still reach the band.", "In DD-r²SCAN and HISS an atom ended over 0.25 Å from its start, so the values are for another structure than HSE06's.", "In DD-r²SCAN an atom moves by over 0.6 Å, so one straight vibration describes the change only roughly.", "A level that involves a strongly relaxed state can depend on the cell. "]}, "run_times": ["HSE06 relaxation and search for lower electronic states in our DFT code, 3 runs (145 atoms): 18 to 38 s each on one H100.", "HSE06 in our DFT code: both charges' relaxations, the points of both curves, and the searches for lower electronic states, 3 runs (73 to 289 atoms): 126 to 531 s each on one H100.", "HSE06 relaxation of the perfect supercell, and band edges in the primitive cell, in our DFT code, 3 runs (72 to 288 atoms): 14 to 18 s each on one H200.", "HSE06 electron–phonon couplings with the band edges in our DFT code, 2 runs (145 to 289 atoms): 124 to 381 s each on one H100.", "DD-r²SCAN in our DFT code: both charges' relaxations, the points of both curves, and the searches for lower electronic states (145 atoms): 262 s on one H100.", "DD-r²SCAN relaxation of the perfect supercell, and band edges in the primitive cell, in our DFT code (144 atoms): 14 s on one H200.", "HISS in our DFT code: both charges' relaxations, the points of both curves, and the searches for lower electronic states (145 atoms): 214 s on one H100.", "HISS relaxation of the perfect supercell, and band edges in the primitive cell, in our DFT code (144 atoms): 24 s on one H200.", "r²SCAN in our DFT code: both charges' relaxations, the points of both curves, and the searches for lower electronic states (145 atoms): 517 s on 32 vCPUs (AMD EPYC 9755).", "r²SCAN relaxation of the perfect supercell, and band edges in the primitive cell, in our DFT code (144 atoms): 10 s on 32 vCPUs (AMD EPYC).", "two points in the RPA on HSE06's orbitals in our DFT code, in the small cell, 2 runs (73 atoms): 118 to 207 s each on one H100."]}